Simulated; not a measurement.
{"formula": "C16H12N2S3", "space_group": "P-1", "property": "Bader charges", "method": {"name": "r²SCAN+rVV10, with Bader's analysis of the density", "program": "our DFT code", "known_error": "In our tests on over 100 crystals, our DFT code's and VASP's mean charges of an element differed by 0.01 e in the median, and by about 0.3 e at most, in perchlorates, where our DFT code's match a calculation with all the electrons."}, "notes": ["Sites are numbered by element in the order of the structure's list, and are given only where an element's atoms differ by 0.05 e or more.", "A Bader charge is not an oxidation state: in a salt it's usually smaller, and in an alloy it also counts how the atoms share the space.", "Our own script averages the atoms' charges, and gives any maximum of the density on a bond between two like atoms of a non-metal or metalloid to those atoms.", "The remaining notes are on the crystal's structure and ground state.", "In a crystal of molecules, the gap in r²SCAN+rVV10 was typically 35 to 45% narrower than by G₀W₀ in our tests."], "values": {"mean_charges_e": {"C": 0.07, "H": 0.08, "N": -1.28, "S": 0.16}, "charges_of_unlike_sites_e": {"C1": -0.03, "C2": 0.47, "C3": 0.56, "C4": -0.09, "C5": -0.04, "C6": -0.23, "C7": -0.09, "C8": 0.54, "C9": -0.04, "C10": 0.01, "C11": -0.03, "C12": 0.46, "C13": -0.01, "C14": -0.04, "C15": -0.05, "C16": -0.24, "H1": 0.11, "H2": 0.06, "H3": 0.05, "H4": 0.08, "H5": 0.05, "H6": 0.1, "H7": 0.09, "H8": 0.09, "H9": 0.1, "H10": 0.06, "H11": 0.04, "H12": 0.1, "S1": 0.03, "S2": 0.21, "S3": 0.24}, "mean_basin_volumes_Å3": {"C": 10.3, "H": 6.7, "N": 16.3, "S": 25.2}}, "structure": {"cell": {"a": 6.327, "b": 7.81, "c": 15.27, "alpha": 77.96, "beta": 88.98, "gamma": 74.43}, "sites": [["C", "2i", 0.0216, 0.2097, 0.0171], ["C", "2i", 0.0281, 0.2871, 0.0912], ["C", "2i", 0.0768, 0.6179, 0.7849], ["C", "2i", 0.0958, 0.2019, 0.4181], ["C", "2i", 0.1953, 0.1973, 0.96], ["C", "2i", 0.2097, 0.3516, 0.1062], ["C", "2i", 0.2199, 0.5742, 0.7095], ["C", "2i", 0.2438, 0.1865, 0.4953], ["C", "2i", 0.282, 0.8431, 0.2658], ["C", "2i", 0.2997, 0.7685, 0.3571], ["C", "2i", 0.3758, 0.2595, 0.9764], ["C", "2i", 0.3768, 0.1183, 0.6343], ["C", "2i", 0.386, 0.3359, 0.05], ["C", "2i", 0.397, 0.0452, 0.7265], ["C", "2i", 0.4325, 0.9341, 0.2244], ["C", "2i", 0.4708, 0.7887, 0.4065], ["H", "2i", 0.0098, 0.889, 0.5642], ["H", "2i", 0.1182, 0.8392, 0.9946], ["H", "2i", 0.1491, 0.8303, 0.226], ["H", "2i", 0.1896, 0.169, 0.3601], ["H", "2i", 0.1923, 0.1381, 0.9019], ["H", "2i", 0.1826, 0.6988, 0.3885], ["H", "2i", 0.2828, 0.9717, 0.758], ["H", "2i", 0.3165, 0.6727, 0.6927], ["H", "2i", 0.3352, 0.4389, 0.7297], ["H", "2i", 0.4139, 0.9912, 0.1531], ["H", "2i", 0.51, 0.2476, 0.9309], ["H", "2i", 0.4715, 0.6215, 0.9354], ["N", "2i", 0.1291, 0.6953, 0.8452], ["N", "2i", 0.218, 0.1077, 0.5768], ["S", "2i", 0.0724, 0.5626, 0.6119], ["S", "2i", 0.1744, 0.438, 0.2025], ["S", "2i", 0.4636, 0.2849, 0.48]], "relaxed_in": "r²SCAN+rVV10", "starting_structure": "a measured one from the Crystallography Open Database"}, "ground_state": {"method": "r²SCAN+rVV10", "program": "our DFT code", "energy_above_hull_meV_per_atom": 194, "magnetic_order": "none"}, "run_times": {"this_property": ["Our DFT code, r²SCAN+rVV10 single point with Bader charges (66 atoms, 72 k-points): 43 s on 16 vCPUs (AMD EPYC)."]}}